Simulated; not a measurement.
{"formula": "Sr2Mn2O4Se", "space_group": "Pnma", "property": "electric field gradients and quadrupole couplings", "method": {"name": "r²SCAN", "program": "dft", "known_error": "In our tests on 74 crystals, none a known magnet or with a U, 83 quadrupole couplings lay typically 10% from the measured ones, but small ones can be far off, and in four salts with nearly degenerate d orbitals Fe's Mössbauer splittings were mostly 1.6 to 3 times too large."}, "notes": ["The gradients are for atoms at rest. Vzz is the tensor's principal value of largest size. A coupling is the size of eQVzz/h, for the isotope's tabulated quadrupole moment Q (Stone, IAEA, INDC(NDS)-0833, 2021). A site's number counts its element's sites in the structure's order.", "The gradients are those of the magnetic state, whose order, uneven filling of the orbitals or slight distortion can give a site a gradient or an asymmetry that the structure's symmetry forbids. Where it makes a site's atoms differ, the largest is given. An NQR line leaves out the hyperfine field of that order, which would split it.", "The remaining notes are on the crystal's structure and ground state.", "r²SCAN can choose the wrong magnetic order, or give one to a crystal that really has none."], "caution": "Some of these results are doubtful; see the notes after them.", "structure": {"cell": {"a": 9.435, "b": 10.341, "c": 6.287}, "sites": [["Sr", "8d", 0.13, 0.0495, 0.2309], ["Mn", "4c", 0.1168, 0.25, 0.7196], ["Mn", "4c", 0.3786, 0.25, 0.5359], ["O", "8d", 0.0235, 0.1286, 0.8943], ["O", "8d", 0.2304, 0.1267, 0.5733], ["Se", "4c", 0.3888, 0.25, 0.1013]], "relaxed_in": "r²SCAN", "starting_structure": "a calculated one from the Materials Project"}, "values": {"sites": {"Sr": {"Vzz_1e21_V_per_m2": -10.3, "asymmetry": 0.73, "isotope": "87Sr", "quadrupole_coupling_size_MHz": 76.3, "highest_NQR_line_MHz": 12.1}, "Mn1": {"Vzz_1e21_V_per_m2": 6.72, "asymmetry": 0.5, "Vzz_axis": "at 86° to its shortest bond (to O)", "isotope": "55Mn", "quadrupole_coupling_size_MHz": 53.7, "highest_NQR_line_MHz": 15.4}, "Mn2": {"Vzz_1e21_V_per_m2": -3.14, "asymmetry": 0.81, "Vzz_axis": "at 43° to its shortest bond (to O)", "isotope": "55Mn", "quadrupole_coupling_size_MHz": 25.1, "highest_NQR_line_MHz": 6.83}, "O1": {"Vzz_1e21_V_per_m2": -4.1, "asymmetry": 0.5, "isotope": "17O", "quadrupole_coupling_size_MHz": 2.54, "highest_NQR_line_MHz": 0.73}, "O2": {"Vzz_1e21_V_per_m2": -4.33, "asymmetry": 0.29, "isotope": "17O", "quadrupole_coupling_size_MHz": 2.68, "highest_NQR_line_MHz": 0.792}, "Se": {"Vzz_1e21_V_per_m2": 7.79, "asymmetry": 0.1}}}, "ground_state": {"method": "r²SCAN", "program": "dft", "energy_above_hull_meV_per_atom": 0, "magnetic_order": "antiferromagnetic"}, "notes_on_the_results": {"notes": ["By Löwdin's projections, Mn1's d orbitals hold 5.16 electrons, and dxy + dx²−y² − (dxz + dyz)/2 − dz² is −0.36, with z along the axis of Vzz; Mn2's d orbitals hold 5.19 electrons, and dxy + dx²−y² − (dxz + dyz)/2 − dz² is +0.18, with z along the axis of Vzz. These counts move charge from anions to cations, so they compare only between sites with like neighbours, and to about 0.03 electron. A positive imbalance makes Vzz more positive, but uneven p orbitals, which aren't counted, often outweigh it.", "Where the asymmetry is near 1, Vzz's sign and axis say little.", "The remaining notes are on the crystal's structure and ground state.", "Without a U, the gap in r²SCAN of a compound with moments on an open d shell can be several times too narrow."]}, "run_times": {"this_property": ["r²SCAN single point with electric field gradients (36 atoms, 60 k-points, spin-polarised): 74 s on 16 vCPUs (AMD EPYC).", "r²SCAN single point (36 atoms, 60 k-points, spin-polarised): 1.8 min on 16 vCPUs (AMD EPYC).", "Together these used 49 vCPU-minutes."]}}